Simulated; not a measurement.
{"formula": "LiFeO2", "space_group": "R-3m", "property": "effective masses", "method": {"name": "r²SCAN+U without spin–orbit coupling or phonons, as the bare bands' conductivity masses, averaged over each edge's carriers at 300 K", "program": "The DFT code and BoltzTraP2 26.3.1", "known_error": "We have no test on magnets, whose masses depend strongly on the functional and the U."}, "notes": ["A carrier's mass is the harmonic mean over directions.", "The distance to the next band is the least at one k-point, among the states within 0.1 eV of the edge.", "The moments are held in their order, which a real crystal may have lost at 300 K. Another order, even of nearly the same energy, can halve or double a heavy mass.", "Values are capped at 50 mₑ. A heavier mass is only rough, and the interpolation's noise can make it far too light.", "These masses can depend strongly on the U, and with the same U two codes differed by a quarter in one of our tests. Real carriers in such a crystal may hop as small polarons, which are left out.", "The remaining notes are on the crystal's structure and ground state.", "A real form can lie above another if it is made at high pressure or temperature. DFT can also misrank two forms, as r²SCAN puts rutile above anatase, and hcp Co above bcc.", "In our tests on oxides, the gap in r²SCAN with a U missed measured ones by 0.5 eV on average, and was about as often too wide as too narrow.", "r²SCAN+U can choose the wrong magnetic order, or give one to a crystal that really has none."], "caution": "The crystal's structure or ground state is in some doubt; see the notes after the results.", "structure": {"cell": {"a": 2.956, "c": 14.511}, "sites": [["Li", "3a", 0, 0, 0], ["Fe", "3b", 0, 0, 0.5], ["O", "6c", 0, 0, 0.2435]], "relaxed_in": "r²SCAN+U (U = 2.5 eV on Fe)", "starting_structure": "a calculated one from the Materials Project"}, "values": {"electron_mass_mₑ": 2.2, "electron_masses_by_direction_mₑ": {"in the ab plane": 1.4, "along c": "over 50"}, "electron_density_of_states_mass_mₑ": 8.4, "effective_density_of_conduction_states_at_300_K_per_cm3": 6.1e+20, "distance_to_the_next_conduction_band_of_its_spin_eV": 0.9, "hole_mass_mₑ": 2.8, "hole_masses_by_direction_mₑ": {"in the ab plane": 1.9, "along c": "over 50"}, "hole_density_of_states_mass_mₑ": 6.4, "effective_density_of_valence_states_at_300_K_per_cm3": 4.1e+20, "distance_to_the_next_valence_band_of_its_spin_eV": 0.0}, "ground_state": {"method": "r²SCAN+U", "program": "dft", "energy_above_hull_meV_per_atom": 27, "magnetic_order": "antiferromagnetic"}, "notes_on_the_results": {"notes": ["Electrons: 1.44 mₑ in the ab plane and 5500 along c, with a harmonic mean of 2.16. Their density-of-states mass, with all bands and valleys, is 8.37 mₑ. At the edge's own wavevector, the next band of its spin lies 1.00 eV higher. Among the states within 0.1 eV of the edge, that vertical distance falls to about 0.90 eV.", "Holes: 1.90 mₑ in the ab plane and 2300 along c, with a harmonic mean of 2.84. Their density-of-states mass, with all bands and valleys, is 6.44 mₑ. Two bands of one spin meet at the edge, to within 5 meV.", "The magnetic cell is twice as large as the crystal's primitive cell. That folds the bands, so the next band can be the same one, brought from another wavevector.", "The remaining notes are on the crystal's structure and ground state.", "The crystal lies 27 meV per atom above another structure of this formula, one from the Materials Project in space group I4_1/amd."]}, "run_times": {"this_property": ["r²SCAN+U single point with band energies, 2 runs (8 atoms, 675 k-points, spin-polarised): 6 s (bands at 1 k-point) and 14 s (bands at 88 k-points) on 4 vCPUs (AMD EPYC).", "r²SCAN+U single point with band energies, 4 runs (8 atoms, 675 k-points, spin-polarised): from 8 s (bands at 289 k-points) to 11 s (bands at 320 k-points) on 16 vCPUs (AMD EPYC), summing to 39 s.", "BoltzTraP2, band interpolation and Boltzmann transport (8 atoms, 8 bands, 590 irreducible k-points): 14 s on 4 vCPUs (AMD EPYC).", "Together these used 13 vCPU-minutes."]}}